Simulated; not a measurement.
{"formula": "BaNb2O6", "space_group": "C2/m", "property": "refractive index and optical absorption", "method": {"name": "r²SCAN by independent particles, moved to HSE06's gap, without excitons, local fields, phonons or spin–orbit coupling", "program": "dft", "known_error": "In our tests on 54 crystals with direct gaps over 1.2 eV, it missed the refractive index measured below the gap by 3% on average, while Abbe numbers were about a quarter too high, and absorption near the edge was often only half the measured."}, "notes": ["The onsets share the error of HSE06's gap. In our tests on 35 oxides of early transition metals to which it gave over 4 eV, HSE06's gap was always wider than the measured one, mostly an edge of absorption, by 1.0 eV on average.", "Coordinates of k are in the reciprocal axes of the conventional cell.", "The remaining notes are on the crystal's structure and ground state.", "In a wide-gap oxide of Ti, V, Nb, Ta, Mo or W, the gap in r²SCAN is typically 0 to 15% below the measured edge of absorption, by our tests."], "values": {"refractive_index_at_long_wavelengths": 1.98, "electronic_permittivity": 3.92, "refractive_index_at_589_nm": 2.02, "refractive_index_at_589_nm_by_polarisation": {"along b": 1.97, "at 13° from c": 1.99, "at 35° from a": 2.1}, "birefringence_at_long_wavelengths": 0.128, "birefringence_at_589_nm": 0.136, "abbe_number": 33, "onset_of_direct_absorption_at_1_per_μm_eV": 5.46, "onset_above_band_gap_eV": 0.46, "onset_of_direct_absorption_at_10_per_μm_eV": 5.91, "direct_absorption_at_589_nm_per_μm": 0, "efficiency_of_an_ideal_solar_cell_0.5_μm_thick_by_direct_absorption_percent": 0.0}, "structure": {"cell": {"a": 9.911, "b": 3.91, "c": 7.852, "beta": 111.84}, "sites": [["Ba", "2a", 0, 0, 0], ["Nb", "4i", 0.1745, 0, 0.6141], ["O", "4i", 0.0081, 0, 0.6655], ["O", "4i", 0.3022, 0, 0.4371], ["O", "4i", 0.3103, 0, 0.8448]], "relaxed_in": "r²SCAN", "starting_structure": "a calculated one from the Alexandria database"}, "ground_state": {"method": "r²SCAN", "program": "dft", "energy_above_hull_meV_per_atom": 37, "magnetic_order": "none"}, "notes_on_the_results": {"notes": ["Every transition is moved up by 1.07 eV, which makes the least direct gap 5.14 eV, as in HSE06. The band gap in HSE06 is 5.00 eV, and without phonons nothing is absorbed between the two.", "The transition across r²SCAN's least direct gap, at the zone-boundary point k = (1, 0, 0), is weak: its Kane energy 2|p|²/m is 0.15 eV, as a mean over polarisations. The first transition at that point whose mean Kane energy is 1 eV or more lies 0.84 eV higher.", "Direct absorption that is under 1 per μm, but can still matter in a thick piece, begins at the least direct gap of 5.14 eV.", "Some polarisation reaches 1 per μm at 5.32 eV, and at 5.62 eV all of them do, a spread of 0.30 eV. The first polarisation lies along b and the last at 33° from a, 90° apart.", "Up to 12 eV, the mean ε₂, smoothed by 0.1 eV, has peaks of 6.2 at 7.0 eV and 5.4 at 10.3 eV.", "The remaining notes are on the crystal's structure and ground state.", "The crystal lies 37 meV per atom above another structure of this formula, a measured one (COD 1534920) in space group P2_1/c."]}, "run_times": {"this_property": ["HSE06 single point with band energies (9 atoms, 36 k-points, bands at 5 k-points): 11 s on 16 vCPUs (AMD EPYC).", "r²SCAN single point with independent-particle optics (9 atoms, 120 k-points, 60-point k-mesh for the optics, 81 bands, k·p interpolation between the k-points): 39 s on 4 vCPUs (AMD EPYC).", "r²SCAN single point with independent-particle optics (9 atoms, 120 k-points, 1 k-point for the optics, 32 empty bands): 11 s on 4 vCPUs (AMD EPYC).", "Together these used 6.3 vCPU-minutes."]}}